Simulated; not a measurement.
{"formula": "SrCuSn3", "space_group": "Cmcm", "property": "electric field gradients and quadrupole couplings", "method": {"name": "r²SCAN", "program": "dft", "known_error": "In our tests on 74 crystals, 83 quadrupole couplings of various elements lay typically 10% from the measured ones, and within 25% four times in five, though small ones can be far off."}, "notes": ["The gradients are for atoms at rest. Vzz is the tensor's principal value of largest size. A coupling is the size of eQVzz/h, for the isotope's tabulated quadrupole moment Q (Stone, IAEA, INDC(NDS)-0833, 2021). A site's number counts its element's sites in the structure's order.", "Spin–orbit coupling is left out, which can move the gradients at and beside Sn. In our tests it moved some heavy elements' by next to nothing, and Bi's in Bi₂Se₃ by over half.", "The remaining notes are on the crystal's structure and ground state.", "r²SCAN puts grey tin, the reference for Sn, about 0.1 eV per atom too far below white tin, the metal (against the real difference in Mehl et al., arXiv:2010.07168). So a metal's formation energy can be about 0.1 eV too high for each Sn atom, as our fit to measured intermetallics also finds, with a wide scatter. That changes its energy above the hull only where elemental Sn is a competing phase."], "caution": "Some of these results are doubtful; see the notes after them.", "values": {"sites": {"Sr": {"Vzz_1e21_V_per_m2": -1.4, "asymmetry": 0.48, "isotope": "87Sr", "quadrupole_coupling_size_MHz": 10.3, "highest_NQR_line_MHz": 1.69}, "Cu": {"Vzz_1e21_V_per_m2": -1.9, "asymmetry": 0.09, "Vzz_axis": "along b (towards a neighbouring Sn)", "isotope": "63Cu", "quadrupole_coupling_size_MHz": 10.1, "highest_NQR_line_MHz": 5.06}, "Sn1": {"Vzz_1e21_V_per_m2": 12.7, "asymmetry": 0.38}, "Sn2": {"Vzz_1e21_V_per_m2": 11.3, "asymmetry": 0.65}, "Sn3": {"Vzz_1e21_V_per_m2": -8.85, "asymmetry": 0.88}}}, "structure": {"cell": {"a": 4.658, "b": 24.393, "c": 4.594}, "sites": [["Sr", "4c", 0, 0.0816, 0.25], ["Cu", "4c", 0, 0.3613, 0.25], ["Sn", "4c", 0, 0.4659, 0.25], ["Sn", "4c", 0, 0.6908, 0.25], ["Sn", "4c", 0, 0.8079, 0.25]], "relaxed_in": "r²SCAN", "starting_structure": "a calculated one from the Alexandria database"}, "ground_state": {"method": "r²SCAN", "program": "dft", "energy_above_hull_meV_per_atom": 8, "magnetic_order": "none"}, "notes_on_the_results": {"notes": ["At Cu, a coarser mesh of k-points changes the gradient by 7%.", "By Löwdin's projections, Cu's d orbitals hold 9.74 electrons, and dxy + dx²−y² − (dxz + dyz)/2 − dz² is −0.02, with z along the axis of Vzz. These counts move charge from anions to cations, so they compare only between sites with like neighbours, and to about 0.03 electron. A positive imbalance makes Vzz more positive, but uneven p orbitals, which aren't counted, often outweigh it.", "At Sr, Sn1, Sn2 and Sn3, a coarser mesh of k-points may change the gradient by up to a quarter, or by 0.04 × 10²¹ V/m² where it is small.", "Where the asymmetry is near 1, Vzz's sign and axis say little."]}, "run_times": {"this_property": ["r²SCAN single point with electric field gradients, 2 runs (10 atoms): 20 s (720 k-points) and 31 s (1,620 k-points) on 16 vCPUs (AMD EPYC).", "r²SCAN single point (10 atoms, 336 k-points): 31 s on 4 vCPUs (AMD EPYC).", "Together these used 16 vCPU-minutes."]}}